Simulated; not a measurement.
{"formula": "Ta3SnB2", "space_group": "P6_3/mmc", "property": "orbital make-up of the electronic states", "method": {"name": "r²SCAN, with Löwdin's projections of the states", "program": "our DFT code", "known_error": "In our tests on 61 crystals, our DFT code and VASP agreed within 0.05 eV on a centre and 1 point on a share nine times in ten, but another choice of orbitals often changes a share by 10 to 60% of itself, and typically moves a centre by 0.1 eV, or by 0.3 for an early metal's d and 0.7 for a metal's p."}, "notes": ["Our DFT code projects the states on free atoms' orbitals, made orthogonal by Löwdin's method, and our own script averages over energy, so counts and shares are approximate.", "A shell's centre is the mean energy of the middle 80% of its filled states, over all its element's atoms, and its marks are the means around their 10% and 90% points. Its count includes its share of the bonds, so a formally empty shell has one too.", "Energies are from the Fermi level, and states are counted down to −17 eV. A shell may have gaps between its marks, so its centre is a mean and needn't be a level. Weight in a distant band can pull a mark far out, and the centre too.", "Densities of states are of both spins, and are converged to about 5%, except beside narrow peaks and in dips. Those at the Fermi level are averaged over about 0.1 eV, so beside a steep edge they take in its tail.", "The rest of the states lies in shells that aren't named, such as most elements' outer s, or in no orbital, as between the atoms. Most metals' empty p shells aren't projected on, so their neighbours' counts and shares take in part of that weight.", "These states are calculated without spin–orbit coupling, which would split Sn 5p and Ta 5d.", "The remaining notes are on the crystal's structure and ground state.", "r²SCAN puts grey tin, the reference for Sn, about 0.1 eV per atom too far below white tin, the metal (against the real difference in Mehl et al., arXiv:2010.07168). So a metal's formation energy can be about 0.1 eV too high for each Sn atom, as our fit to measured intermetallics also finds, with a wide scatter. That changes its energy above the hull only where elemental Sn is a competing phase."], "structure": {"cell": {"a": 3.276, "c": 19.1}, "sites": [["Ta", "2a", 0, 0, 0], ["Ta", "4f", "1/3", "2/3", 0.1309], ["Sn", "2b", 0, 0, 0.25], ["B", "4f", "1/3", "2/3", 0.5697]], "relaxed_in": "r²SCAN", "starting_structure": "a calculated one from the Open Quantum Materials Database"}, "values": {"filled_shells": {"Ta 5d": {"electrons_per_atom": 3.9, "centre_eV": -3.26, "lower_mark_eV": -7.2, "upper_mark_eV": -0.9}, "Sn 5s": {"electrons_per_atom": 1.4, "centre_eV": -8.21, "lower_mark_eV": -11.0, "upper_mark_eV": -4.0}, "Sn 5p": {"electrons_per_atom": 2.7, "centre_eV": -3.91, "lower_mark_eV": -8.4, "upper_mark_eV": -1.7}, "B 2p": {"electrons_per_atom": 2.5, "centre_eV": -3.44, "lower_mark_eV": -6.0, "upper_mark_eV": -1.9}}, "states_at_the_fermi_level_per_eV_per_atom": 0.29, "mean_states_per_eV_per_atom_in_ranges_from_the_fermi_level": {"−1.5 to 0 eV": 0.25, "−0.3 to 0 eV": 0.32, "0 to 0.3 eV": 0.23, "0 to 1.5 eV": 0.46}, "shares_at_the_fermi_level_percent": {"Ta 5d": 81, "Sn 5p": 9, "B 2p": 7, "Sn 5s": 1, "the rest": 3}, "states_at_the_fermi_level_per_eV_per_atom_of_its_element": {"Ta 5d": 0.46, "Sn 5s": 0.009, "Sn 5p": 0.15, "B 2p": 0.056}}, "ground_state": {"method": "r²SCAN", "program": "our DFT code", "energy_above_hull_meV_per_atom": 79, "magnetic_order": "none"}, "notes_on_the_results": {"notes": ["Within 1.5 eV of the Fermi level the density of states, per eV and atom and averaged over about 0.1 eV, is highest (0.66) at the upper end of that range. Within 1.5 eV of the Fermi level it is lowest (0.18) at −0.95 eV."]}, "run_times": {"this_property": ["Our DFT code, r²SCAN single point with density of states (12 atoms, 432 k-points, 2,116-point k-mesh for the density of states): 15 s on 16 vCPUs (AMD EPYC)."]}}